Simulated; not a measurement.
{"material": "amorphous GaNdO₃ on InGaAs₂", "family": "amorphous insulators on silicon, germanium and other cubic channels", "design": {"channel": "InGaAs2", "host": "Ga", "guest": "Nd", "share": 0.5, "nitrogen": 0}, "what": "one periodic stack of amorphous GaNdO₃ and InGaAs₂(001), with two interfaces", "formula": "Ga53In24Nd29As40O99", "method": "A stack is periodic, with two abrupt interfaces on InGaAs₂(001), and has no native oxide, interlayer, hydrogen or fixed charge. Both of the channel's faces end in Ga and In. The insulator has just enough extra anions to take the electrons of the faces' cut bonds. The channel is an unstrained, ordered cell of eight atoms, and not a random alloy. The insulator was melted and quenched between the faces by the learned potential PET-MAD, with every mass set to 25 u, under restraints that keep the channel whole, its back bonds free of anions, the anions apart and the film unpolarised. Then r²SCAN relaxed it for up to about eight steps at one k-point, with the channel's inner planes held, and lined up the two sides by the potentials at their atoms. The insulator's edges are medians over 6 cells of the glass alone, which PET-MAD quenched and r²SCAN relaxed. They are from PBE0 with 1/ε∞ of exact exchange, in one snapshot of PET-MAD's zero-point and 300 K vibrations. The channel's edges are HSE06's at r²SCAN's lattice, with the valence edge raised as spin–orbit coupling raises r²SCAN's. The code is our DFT code, but for the channel's lattice and spin–orbit shift and the glass's ε∞, which are VASP's.", "check_against_measurements": {"summary": "This method failed its check, against internal photoemission from one group on 12 channels and photoemission from seven groups on silicon. Between channels, a change in the insulator's conduction edge over the channel's valence edge was 0.68 eV off (root mean square), where 0.5 was allowed and predicting no change gives 0.70. A change of insulator was 0.69 eV off for electrons, against 0.64, and 0.87 for holes, against 0.92. Without silica, both were about twice as far off as predicting no change. Against internal photoemission, the conduction edges of insulators other than silica lay 0.5 eV too low on silicon, on average, and 0.5 eV too high on germanium. Barriers for holes were 0.7 eV too high on average, and Al₂O₃'s and HfO₂'s on silicon 0.9 to 2.3 eV too high. Nine of the alloy channels weren't compared, SiGe among them. The channel's gap, which the barrier for electrons subtracts, is unchecked, as are the density, the permittivity and the bonds.", "properties": {}}, "known_limit": "Where our DFT code holds a lanthanide's 4f shell in the core, it uses pslibrary's PAW files with an added f projector. That projector was set by agreement with VASP, so a repeat in VASP isn't wholly independent.", "caveats": ["The potential feels no long-range field, and it sets where the ions near the interface end up, and so the interface's dipole. Melting eight pairs again in r²SCAN moved their mean barriers by up to 0.7 eV, and the standard errors leave that out.", "A stack has a gap if r²SCAN gives it over 0.3 eV at its one k-point. The others are averaged in, and the mean is unsound if they are the majority.", "The learned potential treated Nd as La. DFT has Nd with its 4f shell in the core, so the edges leave out any 4f levels.", "By our own rule, a cell is partly crystallised if its cations' strongest Bragg peak is over half a perfect crystal's. Glassy ones have 0.15 to 0.4 of it, and some lie between.", "The hybrid's gaps of these glasses can miss those of real films by about 2 eV either way. Silica's is 9.9 eV against a measured 8.9 (Afanas'ev and Stesmans, 2000)."], "this_stack": {"electron_barrier_ev": 1.811, "hole_barrier_ev": 2.831, "r2scan_gap_at_one_k_point_ev": 1.36}, "mean_of_all_stacks": {"electron_barrier_ev": 2.08, "hole_barrier_ev": 2.563, "percent_with_a_gap": 100.0}, "partly_crystallised": false, "strongest_bragg_peak_of_the_cations": 0.147, "mean_atom_of_the_channel_faces": {"bonds_to_insulator_anions": 2.0, "bonds_to_insulator_cations": 0.125, "bonds_along_the_face": 0.0, "share_with_under_four_bonds": 0.062}, "largest_force_left_ev_angstrom": 0.423, "quench_ps": 14.1, "structure_from_learned_potential": {"lattice_angstrom": [[11.782, 0.0, 0.0], [0.0, 11.782, 0.0], [0.0, 0.0, 34.208]], "sites_fractional": [["Ga", 0.0121, 0.0403, 0.424], ["In", 0.2505, 0.243, 0.4341], ["Ga", 0.0382, 0.5075, 0.4226], ["In", 0.2232, 0.7661, 0.4402], ["Ga", 0.4968, 0.9934, 0.4323], ["In", 0.7196, 0.2304, 0.4297], ["Ga", 0.4813, 0.5187, 0.4243], ["In", 0.7262, 0.7052, 0.4275], ["As", 0.1353, 0.3692, 0.3835], ["As", 0.3905, 0.1269, 0.3899], ["As", 0.1102, 0.885, 0.3883], ["As", 0.366, 0.6521, 0.3887], ["As", 0.6067, 0.3799, 0.3885], ["As", 0.8732, 0.1368, 0.3843], ["As", 0.6209, 0.8716, 0.3901], ["As", 0.8867, 0.6134, 0.3863], ["Ga", 0.0018, 0.2551, 0.3432], ["In", 0.2536, 0.0022, 0.3454], ["Ga", 0.9987, 0.7526, 0.3452], ["In", 0.2577, 0.509, 0.3433], ["Ga", 0.4987, 0.2513, 0.3446], ["In", 0.7487, 0.9971, 0.3436], ["Ga", 0.499, 0.7558, 0.3452], ["In", 0.7473, 0.4937, 0.3434], ["As", 0.1151, 0.125, 0.3014], ["As", 0.385, 0.375, 0.3014], ["As", 0.1151, 0.625, 0.3014], ["As", 0.385, 0.875, 0.3014], ["As", 0.6151, 0.125, 0.3014], ["As", 0.885, 0.375, 0.3014], ["As", 0.6151, 0.625, 0.3014], ["As", 0.885, 0.875, 0.3014], ["Ga", 0.0, 0.0, 0.2583], ["In", 0.25, 0.25, 0.2583], ["Ga", 0.0, 0.5, 0.2583], ["In", 0.25, 0.75, 0.2583], ["Ga", 0.5, 0.0, 0.2583], ["In", 0.75, 0.25, 0.2583], ["Ga", 0.5, 0.5, 0.2583], ["In", 0.75, 0.75, 0.2583], ["As", 0.1151, 0.375, 0.2153], ["As", 0.385, 0.125, 0.2153], ["As", 0.1151, 0.875, 0.2153], ["As", 0.385, 0.625, 0.2153], ["As", 0.6151, 0.375, 0.2153], ["As", 0.885, 0.125, 0.2153], ["As", 0.6151, 0.875, 0.2153], ["As", 0.885, 0.625, 0.2153], ["Ga", 0.0, 0.25, 0.1722], ["In", 0.25, 0.0, 0.1722], ["Ga", 0.0, 0.75, 0.1722], ["In", 0.25, 0.5, 0.1722], ["Ga", 0.5, 0.25, 0.1722], ["In", 0.75, 0.0, 0.1722], ["Ga", 0.5, 0.75, 0.1722], ["In", 0.75, 0.5, 0.1722], ["As", 0.1151, 0.125, 0.1292], ["As", 0.385, 0.375, 0.1292], ["As", 0.1151, 0.625, 0.1292], ["As", 0.385, 0.875, 0.1292], ["As", 0.6151, 0.125, 0.1292], ["As", 0.885, 0.375, 0.1292], ["As", 0.6151, 0.625, 0.1292], ["As", 0.885, 0.875, 0.1292], ["Ga", 0.0019, 0.9985, 0.0877], ["In", 0.2484, 0.2535, 0.0857], ["Ga", 0.9974, 0.5009, 0.0864], ["In", 0.2599, 0.7458, 0.0846], ["Ga", 0.4967, 0.0026, 0.087], ["In", 0.7468, 0.2567, 0.0857], ["Ga", 0.4954, 0.5029, 0.0852], ["In", 0.7479, 0.7537, 0.086], ["As", 0.1146, 0.3821, 0.0424], ["As", 0.3896, 0.1312, 0.0437], ["As", 0.1339, 0.8892, 0.0442], ["As", 0.3987, 0.6355, 0.0357], ["As", 0.608, 0.3806, 0.0417], ["As", 0.8868, 0.1228, 0.0461], ["As", 0.6132, 0.8834, 0.0435], ["As", 0.8848, 0.6298, 0.0424], ["Ga", 0.019, 0.2277, 0.0052], ["In", 0.254, 0.0233, 0.9962], ["Ga", 0.0241, 0.7541, 0.0083], ["In", 0.241, 0.5211, 0.0001], ["Ga", 0.5122, 0.2364, 0.9965], ["In", 0.7297, 0.0294, 0.0032], ["Ga", 0.532, 0.769, 0.99], ["In", 0.7106, 0.5431, 0.0033], ["O", 0.3661, 0.4595, 0.5386], ["O", 0.986, 0.9563, 0.7129], ["O", 0.276, 0.2593, 0.4948], ["O", 0.3899, 0.9098, 0.4588], ["Ga", 0.5622, 0.0168, 0.7211], ["Ga", 0.5055, 0.8131, 0.6605], ["Nd", 0.5389, 0.7184, 0.8861], ["O", 0.1215, 0.1458, 0.6851], ["Ga", 0.9544, 0.6144, 0.8027], ["Nd", 0.6808, 0.2336, 0.6734], ["O", 0.7178, 0.0689, 0.7195], ["Nd", 0.2527, 0.2488, 0.933], ["O", 0.4607, 0.0211, 0.8428], ["O", 0.826, 0.1261, 0.8684], ["O", 0.9183, 0.9009, 0.8794], ["Ga", 0.2217, 0.4733, 0.5582], ["O", 0.8077, 0.8643, 0.7742], ["O", 0.5069, 0.9671, 0.673], ["Nd", 0.5163, 0.0301, 0.9198], ["O", 0.6197, 0.0877, 0.4603], ["O", 0.7242, 0.3653, 0.8144], ["O", 0.9504, 0.9823, 0.4705], ["Nd", 0.672, 0.7317, 0.7469], ["Ga", 0.0603, 0.3798, 0.845], ["O", 0.1092, 0.0797, 0.5324], ["Nd", 0.0555, 0.7771, 0.7417], ["O", 0.7515, 0.3035, 0.7333], ["Ga", 0.8045, 0.1466, 0.5755], ["O", 0.8547, 0.0097, 0.555], ["O", 0.4041, 0.7255, 0.8324], ["Ga", 0.274, 0.8757, 0.6024], ["O", 0.8731, 0.2802, 0.5563], ["O", 0.3415, 0.0596, 0.9445], ["O", 0.7258, 0.4463, 0.9545], ["O", 0.2531, 0.4449, 0.9469], ["Nd", 0.2868, 0.1377, 0.5564], ["O", 0.7659, 0.8444, 0.6959], ["O", 0.2781, 0.5333, 0.6047], ["O", 0.5396, 0.3103, 0.5004], ["O", 0.4506, 0.561, 0.9092], ["Nd", 0.0203, 0.2507, 0.5043], ["O", 0.4125, 0.7333, 0.5229], ["Nd", 0.0031, 0.0292, 0.6492], ["O", 0.4196, 0.4553, 0.834], ["Nd", 0.7568, 0.9459, 0.4974], ["O", 0.1771, 0.7611, 0.5888], ["O", 0.0189, 0.4247, 0.4696], ["O", 0.2529, 0.2754, 0.7775], ["O", 0.6338, 0.6081, 0.5333], ["O", 0.1744, 0.0131, 0.8132], ["O", 0.3272, 0.9378, 0.5571], ["O", 0.2555, 0.7876, 0.7431], ["Ga", 0.4198, 0.9022, 0.5131], ["O", 0.6704, 0.8653, 0.8792], ["O", 0.3714, 0.5652, 0.7598], ["Ga", 0.6437, 0.4905, 0.6624], ["O", 0.4507, 0.2911, 0.9508], ["O", 0.1114, 0.3627, 0.557], ["Nd", 0.371, 0.4072, 0.6488], ["Ga", 0.4402, 0.5943, 0.8068], ["O", 0.9497, 0.5777, 0.6152], ["O", 0.1345, 0.1485, 0.9798], ["O", 0.1013, 0.1487, 0.4475], ["O", 0.7815, 0.7554, 0.4827], ["O", 0.5866, 0.2231, 0.8725], ["O", 0.193, 0.4481, 0.8258], ["Nd", 0.9497, 0.3942, 0.608], ["Ga", 0.9098, 0.8704, 0.5733], ["O", 0.5421, 0.92, 0.7613], ["O", 0.378, 0.4265, 0.4478], ["Ga", 0.7811, 0.6688, 0.5288], ["O", 0.8253, 0.6007, 0.7718], ["O", 0.1143, 0.64, 0.9826], ["O", 0.9288, 0.6254, 0.9188], ["Ga", 0.1362, 0.2989, 0.6874], ["Ga", 0.7647, 0.1725, 0.7618], ["O", 0.2958, 0.2963, 0.7023], ["O", 0.5565, 0.3923, 0.6934], ["O", 0.0201, 0.753, 0.8115], ["Nd", 0.0848, 0.1381, 0.76], ["O", 0.9388, 0.4923, 0.837], ["Nd", 0.3642, 0.9169, 0.79], ["Ga", 0.3479, 0.6762, 0.7207], ["Ga", 0.7785, 0.4802, 0.8473], ["Nd", 0.7193, 0.38, 0.5243], ["O", 0.6757, 0.1388, 0.8051], ["O", 0.5799, 0.6201, 0.453], ["O", 0.4426, 0.0716, 0.5193], ["O", 0.113, 0.0645, 0.8915], ["O", 0.9921, 0.8187, 0.9591], ["O", 0.7911, 0.7728, 0.5676], ["Ga", 0.737, 0.2442, 0.8529], ["O", 0.2019, 0.9961, 0.6262], ["O", 0.2882, 0.2312, 0.8621], ["O", 0.3733, 0.7893, 0.6308], ["Nd", 0.327, 0.0893, 0.6694], ["Ga", 0.3909, 0.3693, 0.4969], ["Nd", 0.2677, 0.5387, 0.8885], ["O", 0.9507, 0.8605, 0.6237], ["O", 0.5018, 0.166, 0.7162], ["Nd", 0.2027, 0.4622, 0.7532], ["Nd", 0.8042, 0.7886, 0.9268], ["O", 0.7694, 0.3945, 0.6491], ["O", 0.7908, 0.3625, 0.8855], ["Ga", 0.0695, 0.9538, 0.505], ["O", 0.8924, 0.0912, 0.7691], ["O", 0.0584, 0.235, 0.8238], ["Nd", 0.9348, 0.0831, 0.9224], ["O", 0.9348, 0.2525, 0.961], ["Ga", 0.5277, 0.1518, 0.828], ["O", 0.2643, 0.5743, 0.6905], ["Ga", 0.5626, 0.1566, 0.508], ["Nd", 0.5801, 0.4111, 0.9124], ["Nd", 0.805, 0.7244, 0.6438], ["O", 0.9827, 0.6674, 0.6917], ["O", 0.8033, 0.2812, 0.4788], ["O", 0.6036, 0.7407, 0.6275], ["O", 0.6851, 0.5789, 0.8723], ["O", 0.6721, 0.1711, 0.5468], ["Nd", 0.5899, 0.4055, 0.7651], ["O", 0.6055, 0.1257, 0.9748], ["Nd", 0.1254, 0.6294, 0.6408], ["Ga", 0.3229, 0.3339, 0.8228], ["O", 0.4944, 0.8424, 0.9442], ["Ga", 0.5499, 0.7037, 0.4991], ["O", 0.1329, 0.5939, 0.5336], ["O", 0.5813, 0.8616, 0.5044], ["O", 0.0867, 0.6322, 0.4537], ["O", 0.8334, 0.1495, 0.6283], ["Ga", 0.1466, 0.7496, 0.5376], ["O", 0.1068, 0.4051, 0.6509], ["O", 0.7244, 0.5906, 0.6932], ["O", 0.541, 0.4947, 0.622], ["Ga", 0.164, 0.138, 0.8482], ["O", 0.3043, 0.0623, 0.7423], ["O", 0.3536, 0.2218, 0.6199], ["O", 0.0071, 0.8318, 0.5341], ["O", 0.1859, 0.8407, 0.4948], ["Ga", 0.8329, 0.9516, 0.7302], ["O", 0.4881, 0.7266, 0.7056], ["O", 0.1668, 0.7115, 0.8969], ["Ga", 0.3696, 0.2051, 0.7477], ["Nd", 0.9147, 0.4297, 0.9331], ["O", 0.7902, 0.9716, 0.9507], ["O", 0.6537, 0.6849, 0.9711], ["Nd", 0.8969, 0.4968, 0.7194], ["O", 0.0477, 0.3367, 0.7301], ["O", 0.4597, 0.2533, 0.7933], ["Ga", 0.0601, 0.6914, 0.9346], ["Nd", 0.4661, 0.6436, 0.5856], ["O", 0.0486, 0.5736, 0.7608], ["O", 0.0885, 0.3787, 0.8969], ["Nd", 0.7767, 0.9596, 0.8332], ["Ga", 0.0198, 0.5564, 0.4987], ["O", 0.8755, 0.5463, 0.5213], ["Nd", 0.0956, 0.8697, 0.8611], ["O", 0.5857, 0.5886, 0.7869]]}, "structure_after_r2scan": {"lattice_angstrom": [[11.782, 0.0, 0.0], [0.0, 11.782, 0.0], [0.0, 0.0, 34.208]], "sites_fractional": [["Ga", 0.0151, 0.0334, 0.4268], ["In", 0.255, 0.2345, 0.4374], ["Ga", 0.0398, 0.4935, 0.4241], ["In", 0.2142, 0.7499, 0.4428], ["Ga", 0.4994, 0.9818, 0.4371], ["In", 0.7231, 0.2227, 0.4345], ["Ga", 0.4825, 0.5063, 0.4258], ["In", 0.7283, 0.693, 0.4295], ["As", 0.1391, 0.3595, 0.3844], ["As", 0.3955, 0.119, 0.3925], ["As", 0.1114, 0.8784, 0.39], ["As", 0.3659, 0.6437, 0.3911], ["As", 0.6101, 0.3709, 0.3902], ["As", 0.875, 0.1323, 0.3867], ["As", 0.6221, 0.8632, 0.3925], ["As", 0.8901, 0.6072, 0.3876], ["Ga", 0.0002, 0.2527, 0.3441], ["In", 0.2537, 0.0002, 0.347], ["Ga", 0.9978, 0.7505, 0.3457], ["In", 0.2552, 0.5059, 0.3441], ["Ga", 0.498, 0.2474, 0.3457], ["In", 0.747, 0.9946, 0.3454], ["Ga", 0.4965, 0.7516, 0.3464], ["In", 0.7464, 0.4917, 0.3445], ["As", 0.1151, 0.125, 0.3014], ["As", 0.385, 0.375, 0.3014], ["As", 0.1151, 0.625, 0.3014], ["As", 0.385, 0.875, 0.3014], ["As", 0.6151, 0.125, 0.3014], ["As", 0.885, 0.375, 0.3014], ["As", 0.6151, 0.625, 0.3014], ["As", 0.885, 0.875, 0.3014], ["Ga", 0.0, 0.0, 0.2583], ["In", 0.25, 0.25, 0.2583], ["Ga", 0.0, 0.5, 0.2583], ["In", 0.25, 0.75, 0.2583], ["Ga", 0.5, 0.0, 0.2583], ["In", 0.75, 0.25, 0.2583], ["Ga", 0.5, 0.5, 0.2583], ["In", 0.75, 0.75, 0.2583], ["As", 0.1151, 0.375, 0.2153], ["As", 0.385, 0.125, 0.2153], ["As", 0.1151, 0.875, 0.2153], ["As", 0.385, 0.625, 0.2153], ["As", 0.6151, 0.375, 0.2153], ["As", 0.885, 0.125, 0.2153], ["As", 0.6151, 0.875, 0.2153], ["As", 0.885, 0.625, 0.2153], ["Ga", 0.0, 0.25, 0.1722], ["In", 0.25, 0.0, 0.1722], ["Ga", 0.0, 0.75, 0.1722], ["In", 0.25, 0.5, 0.1722], ["Ga", 0.5, 0.25, 0.1722], ["In", 0.75, 0.0, 0.1722], ["Ga", 0.5, 0.75, 0.1722], ["In", 0.75, 0.5, 0.1722], ["As", 0.1151, 0.125, 0.1292], ["As", 0.385, 0.375, 0.1292], ["As", 0.1151, 0.625, 0.1292], ["As", 0.385, 0.875, 0.1292], ["As", 0.6151, 0.125, 0.1292], ["As", 0.885, 0.375, 0.1292], ["As", 0.6151, 0.625, 0.1292], ["As", 0.885, 0.875, 0.1292], ["Ga", 0.9994, 0.0007, 0.0872], ["In", 0.2469, 0.2551, 0.0848], ["Ga", 0.9967, 0.502, 0.0845], ["In", 0.2623, 0.7429, 0.0832], ["Ga", 0.4944, 0.0057, 0.0849], ["In", 0.7435, 0.26, 0.0845], ["Ga", 0.4946, 0.5023, 0.0827], ["In", 0.7488, 0.7524, 0.0844], ["As", 0.1146, 0.3824, 0.0404], ["As", 0.3864, 0.1346, 0.0412], ["As", 0.1322, 0.8918, 0.045], ["As", 0.4023, 0.6347, 0.034], ["As", 0.6091, 0.383, 0.0373], ["As", 0.8859, 0.1284, 0.0462], ["As", 0.6208, 0.8925, 0.0414], ["As", 0.8825, 0.6288, 0.0395], ["Ga", 0.0055, 0.2392, 0.002], ["In", 0.2374, 0.0319, 0.9952], ["Ga", 0.0302, 0.7522, 0.0082], ["In", 0.2477, 0.5151, 0.996], ["Ga", 0.5111, 0.2375, 0.9916], ["In", 0.7378, 0.0407, 0.9986], ["Ga", 0.5548, 0.7965, 0.9826], ["In", 0.7097, 0.5487, 0.9949], ["O", 0.3716, 0.4446, 0.541], ["O", 0.9837, 0.9109, 0.7123], ["O", 0.2928, 0.2382, 0.4982], ["O", 0.3919, 0.9027, 0.4639], ["Ga", 0.5696, 0.9836, 0.7171], ["Ga", 0.5114, 0.7719, 0.6606], ["Nd", 0.5628, 0.7132, 0.8862], ["O", 0.1296, 0.1235, 0.6885], ["Ga", 0.9663, 0.6001, 0.8103], ["Nd", 0.6954, 0.1943, 0.6695], ["O", 0.7292, 0.0313, 0.7166], ["Nd", 0.2397, 0.2507, 0.9301], ["O", 0.4608, 0.0091, 0.8399], ["O", 0.8387, 0.1233, 0.8639], ["O", 0.9385, 0.9048, 0.8796], ["Ga", 0.2254, 0.4554, 0.5597], ["O", 0.8017, 0.8362, 0.7731], ["O", 0.5028, 0.9277, 0.6714], ["Nd", 0.4939, 0.0582, 0.9162], ["O", 0.6278, 0.0739, 0.4659], ["O", 0.7384, 0.3379, 0.8028], ["O", 0.9529, 0.9701, 0.4727], ["Nd", 0.6616, 0.7076, 0.7479], ["Ga", 0.0663, 0.3591, 0.8469], ["O", 0.1074, 0.0664, 0.5347], ["Nd", 0.0685, 0.7457, 0.7428], ["O", 0.7671, 0.2649, 0.7264], ["Ga", 0.8128, 0.1207, 0.5774], ["O", 0.8346, 0.9788, 0.5547], ["O", 0.4244, 0.6877, 0.8382], ["Ga", 0.2797, 0.8429, 0.605], ["O", 0.8857, 0.2514, 0.5585], ["O", 0.3261, 0.0661, 0.9445], ["O", 0.7163, 0.4536, 0.9461], ["O", 0.2432, 0.4499, 0.9397], ["Nd", 0.2915, 0.1119, 0.5551], ["O", 0.7497, 0.7982, 0.6956], ["O", 0.2853, 0.5034, 0.6081], ["O", 0.551, 0.2937, 0.5051], ["O", 0.4678, 0.5622, 0.9136], ["Nd", 0.0208, 0.2383, 0.5065], ["O", 0.4199, 0.7141, 0.5266], ["Nd", 0.0154, 0.9953, 0.653], ["O", 0.4318, 0.4309, 0.8413], ["Nd", 0.76, 0.9282, 0.4948], ["O", 0.1736, 0.7325, 0.594], ["O", 0.0281, 0.4074, 0.4705], ["O", 0.2755, 0.2678, 0.7787], ["O", 0.6365, 0.5811, 0.5337], ["O", 0.1845, 0.9976, 0.813], ["O", 0.3212, 0.9137, 0.5591], ["O", 0.2616, 0.7803, 0.7483], ["Ga", 0.4274, 0.8815, 0.5174], ["O", 0.711, 0.8339, 0.8728], ["O", 0.3624, 0.5538, 0.7685], ["Ga", 0.6535, 0.4511, 0.6559], ["O", 0.4501, 0.2781, 0.9436], ["O", 0.1128, 0.3476, 0.5572], ["Nd", 0.3865, 0.36, 0.6424], ["Ga", 0.4653, 0.5607, 0.8096], ["O", 0.9538, 0.5443, 0.6189], ["O", 0.1184, 0.1557, 0.9758], ["O", 0.1031, 0.1431, 0.4503], ["O", 0.7892, 0.7364, 0.4853], ["O", 0.5908, 0.2054, 0.8665], ["O", 0.202, 0.4327, 0.8325], ["Nd", 0.9598, 0.3614, 0.61], ["Ga", 0.8965, 0.8467, 0.5768], ["O", 0.5428, 0.8889, 0.7578], ["O", 0.3847, 0.4104, 0.4509], ["Ga", 0.7834, 0.6437, 0.53], ["O", 0.825, 0.5684, 0.7845], ["O", 0.1249, 0.6398, 0.9847], ["O", 0.9347, 0.6198, 0.9214], ["Ga", 0.1476, 0.2773, 0.6888], ["Ga", 0.7804, 0.1379, 0.7581], ["O", 0.3093, 0.2771, 0.7009], ["O", 0.5644, 0.3479, 0.685], ["O", 0.0272, 0.743, 0.8126], ["Nd", 0.0964, 0.1221, 0.7613], ["O", 0.9511, 0.4741, 0.8431], ["Nd", 0.3679, 0.9111, 0.7872], ["Ga", 0.3461, 0.6598, 0.7276], ["Ga", 0.7657, 0.4757, 0.8295], ["Nd", 0.7263, 0.3593, 0.532], ["O", 0.6901, 0.1047, 0.8016], ["O", 0.5811, 0.6091, 0.4536], ["O", 0.4578, 0.0475, 0.5266], ["O", 0.1262, 0.0533, 0.8914], ["O", 0.0105, 0.8143, 0.9584], ["O", 0.7979, 0.7286, 0.5736], ["Ga", 0.7425, 0.2319, 0.8464], ["O", 0.2078, 0.9514, 0.6351], ["O", 0.299, 0.2135, 0.8639], ["O", 0.3873, 0.7511, 0.627], ["Nd", 0.3329, 0.0608, 0.6708], ["Ga", 0.4036, 0.3527, 0.4999], ["Nd", 0.2979, 0.5539, 0.8853], ["O", 0.9325, 0.8396, 0.6277], ["O", 0.5101, 0.1312, 0.7092], ["Nd", 0.2056, 0.4456, 0.7569], ["Nd", 0.8289, 0.8032, 0.9264], ["O", 0.7696, 0.3534, 0.6375], ["O", 0.7698, 0.3624, 0.8758], ["Ga", 0.0673, 0.9376, 0.5087], ["O", 0.9129, 0.0723, 0.7704], ["O", 0.0778, 0.2209, 0.8208], ["Nd", 0.9496, 0.1017, 0.9171], ["O", 0.9137, 0.2658, 0.9603], ["Ga", 0.542, 0.1285, 0.8218], ["O", 0.2374, 0.574, 0.7013], ["Ga", 0.5726, 0.1399, 0.5146], ["Nd", 0.5791, 0.4039, 0.9018], ["Nd", 0.8127, 0.6816, 0.6453], ["O", 0.9808, 0.6323, 0.6953], ["O", 0.8102, 0.2668, 0.4835], ["O", 0.6101, 0.6852, 0.6315], ["O", 0.6613, 0.5578, 0.8582], ["O", 0.6749, 0.1655, 0.5554], ["Nd", 0.6055, 0.3668, 0.753], ["O", 0.6028, 0.1229, 0.9713], ["Nd", 0.1289, 0.5905, 0.6438], ["Ga", 0.3259, 0.3232, 0.8266], ["O", 0.5129, 0.8647, 0.9371], ["Ga", 0.5545, 0.6843, 0.5012], ["O", 0.1369, 0.5766, 0.5355], ["O", 0.5882, 0.8406, 0.5056], ["O", 0.0853, 0.6172, 0.4558], ["O", 0.8553, 0.1147, 0.6295], ["Ga", 0.1422, 0.7331, 0.5422], ["O", 0.1173, 0.3765, 0.6503], ["O", 0.733, 0.5354, 0.6942], ["O", 0.5462, 0.4516, 0.6162], ["Ga", 0.1767, 0.1222, 0.8477], ["O", 0.3122, 0.0509, 0.7426], ["O", 0.3502, 0.1848, 0.6173], ["O", 0.0071, 0.8206, 0.5402], ["O", 0.1794, 0.8213, 0.4978], ["Ga", 0.8299, 0.9022, 0.7256], ["O", 0.4861, 0.6938, 0.7077], ["O", 0.1755, 0.7062, 0.897], ["Ga", 0.3833, 0.1917, 0.7452], ["Nd", 0.8972, 0.4255, 0.92], ["O", 0.8211, 0.9847, 0.9504], ["O", 0.6702, 0.7033, 0.9643], ["Nd", 0.9059, 0.4745, 0.7264], ["O", 0.0593, 0.322, 0.7311], ["O", 0.4895, 0.232, 0.7844], ["Ga", 0.0709, 0.6802, 0.9354], ["Nd", 0.47, 0.6083, 0.5857], ["O", 0.0503, 0.5529, 0.7672], ["O", 0.0631, 0.3156, 0.8979], ["Nd", 0.8067, 0.9445, 0.8305], ["Ga", 0.0235, 0.5357, 0.5011], ["O", 0.8785, 0.5208, 0.5228], ["Nd", 0.1096, 0.8632, 0.8621], ["O", 0.5894, 0.543, 0.7781]]}, "definitions": "The barrier for holes is the channel's valence edge less the insulator's, and that for electrons is the insulator's conduction edge less the channel's. By our own rule, the glass's valence edge passes over one filled level for every 20 anions, which in oxides usually puts it 0.2 to 0.7 eV under the highest, and with nitrogen can put it further. Its conduction edge passes over up to as many empty levels that are spread over fewer than ten atoms.", "run_times": ["r²SCAN and HSE06 on the channel's crystal in our DFT code (8 atoms): 279 s on 16 vCPUs (AMD EPYC).", "melt, quench and vibrations of the glass with PET-MAD, 6 runs (105 atoms): 993 to 2,172 s each on 4 vCPUs (AMD EPYC, Intel Xeon).", "r²SCAN relaxation of the glass in our DFT code, 6 runs (105 atoms): 308 to 794 s each on 16 vCPUs (AMD EPYC, Intel Xeon).", "levels of the glass in our DFT code, once with HSE06 and twice with dielectric-dependent PBE0, 6 runs (105 atoms): 303 to 572 s each on 16 vCPUs (AMD EPYC, Intel Xeon).", "melt and quench of the insulator on the channel with PET-MAD, 10 runs (245 atoms): 1,145 to 1,378 s each on 16 vCPUs (AMD EPYC).", "r²SCAN relaxation of the stack in our DFT code, 10 runs (245 atoms): 418 to 848 s each on 16 vCPUs (AMD EPYC, Intel Xeon)."]}